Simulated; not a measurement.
{"formula": "Mn3PdO8", "space_group": "R-3m", "property": "one free layer's structure and bands, and the energy to peel it off the crystal", "method": {"name": "r²SCAN+U+rVV10 (U = 1.7 eV on Mn), with HSE06 for the gap that is marked so", "program": "dft", "known_error": "Layers with moments or a Hubbard U are all but untested against measurement, and in our tests of r²SCAN+rVV10 on others its exfoliation energies lay within the wide scatter of measurements for three crystals and 35% under the one measurement for a fourth, the gaps of 11 monolayers were on average a fifth narrower than tunnelling spectra give on a substrate (which itself narrows them), and the ionisation energies of three dichalcogenides were within 0.15 eV of the usual values on a substrate, so that with the narrow gaps their affinities came out 0.4 to 0.6 eV too large, while wide-gap BN's ionisation energy was 1.5 eV too small. Those tests were all without HSE06."}, "notes": ["Here k is in the reciprocal vectors of the layer's cell.", "The layer's gap and levels depend on the Hubbard U, and on the program: in our tests on three such layers, two programs' gaps differed by 0.03 to 0.5 eV.", "The layer's values leave out spin–orbit coupling.", "The free layer keeps the order of spins that it has within the crystal, and no other was tried.", "The shortest contact between the crystal's layers is O–O.", "The layer was relaxed with about 14 Å of vacuum between its images, keeping its symmetry, and wasn't tested for distortions or unstable vibrations. Its cell is converged to about 0.3% by its stress, with any steps made between relaxations in fixed cells.", "The space group and the ground state are the bulk crystal's, as are the sizes of the errors in the later notes, though their warnings about the method hold for the layer too.", "The remaining notes are on the crystal's structure and ground state.", "In our tests on oxides, the gap in r²SCAN with a U missed measured ones by 0.5 eV on average, and was about as often too wide as too narrow.", "r²SCAN+U+rVV10 can choose the wrong magnetic order, or give one to a crystal that really has none."], "caution": "Some of these results are doubtful; see the notes after them.", "structure": {"free_layer": {"layer_group_in_its_standard_setting": "p-3m1", "cell": {"a": 5.802, "b": 5.802, "gamma": 120.0}, "columns": ["element", "x", "y", "height_Å", "moment_within_its_sphere_μB"], "atoms": [["Mn", 0.0, 0.5, 0.0, 2.71], ["Mn", 0.5, 0.0, 0.0, 2.71], ["Mn", 0.5, 0.5, 0.0, 2.71], ["Pd", 0.0, 0.0, 0.0, 0.03], ["O", 0.173, 0.3461, -0.968, -0.04], ["O", 0.173, 0.827, -0.968, -0.04], ["O", 0.654, 0.827, -0.968, -0.04], ["O", 0.6667, 0.3333, -0.946, -0.06], ["O", 0.3333, 0.6667, 0.946, -0.06], ["O", 0.3461, 0.173, 0.968, -0.04], ["O", 0.827, 0.173, 0.968, -0.04], ["O", 0.827, 0.654, 0.968, -0.04]], "relaxed_in": "r²SCAN+U+rVV10 (U = 1.7 eV on Mn)"}, "bulk_crystal": {"cell": {"a": 5.818, "c": 13.163}, "sites": [["Mn", "9d", 0.5, 0, 0.5], ["Pd", "3b", 0, 0, 0.5], ["O", "6c", 0, 0, 0.2384], ["O", "18h", 0.1604, 0.8396, 0.0937]], "relaxed_in": "r²SCAN+U+rVV10 (U = 1.7 eV on Mn)", "starting_structure": "a calculated one, made by putting other elements into a structure from the Materials Project or the Crystallography Open Database and relaxing it with the learned potential PET-OMat"}}, "values": {"exfoliation_energy_meV_per_Å2": 22.4, "exfoliation_energy_meV_per_atom": 55, "layer_band_gap_eV": 2.18, "layer_gap_is_direct": false, "layer_least_direct_gap_within_one_spin_eV": 2.38, "layer_valence_top_at": "a point near k = (0.22, 0.19)", "layer_conduction_bottom_at": "M", "layer_band_gap_hse06_eV": 3.41, "layer_ionisation_energy_eV": 8.55, "layer_electron_affinity_eV": 6.37, "layer_magnetic_order": "ferromagnetic", "layer_net_moment_μB_per_formula_unit": 9.0, "layer_thickness_between_outermost_nuclei_Å": 1.94, "layer_strain_when_freed_percent": -0.3, "layer_spacing_in_the_crystal_Å": 4.39, "shortest_contact_between_layers_Å": 2.95}, "ground_state": {"method": "r²SCAN+U+rVV10", "program": "dft", "energy_above_hull_meV_per_atom": 81, "magnetic_order": "ferromagnetic", "kind_of_order_is_decided_in_this_method": false}, "notes_on_the_results": {"notes": ["The edges of the layer's gap belong to opposite spins.", "Where the edges lie is less sure than the gap, since other valleys may come close.", "In HSE06, by the DFT code, at the same positions and without spin–orbit coupling, the layer's gap is 3.41 eV. The crystal's gap in HSE06 is 3.03 eV.", "The remaining notes are on the crystal's structure and ground state.", "The magnetic order is undecided, since the lowest states are too close to rank with confidence.", "The gap depends on the order: in r²SCAN+U+rVV10 and on the same k-points, another state, with opposed spins and no net moment, has a gap that is 0.13 eV wider."]}, "run_times": {"this_property": ["r²SCAN+U+rVV10 single point, 7 runs (12 atoms, spin-polarised): from 14 s to 29 s (both of those: 112 k-points) on 4 vCPUs (AMD EPYC), summing to 2.4 min.", "r²SCAN+U+rVV10 single point (12 atoms, 112 k-points, spin-polarised): 12 s on 16 vCPUs (AMD EPYC).", "r²SCAN+U+rVV10 relaxation in a fixed cell, 3 runs (12 atoms, 16 k-points, spin-polarised, cell with vacuum, 4 steps): 10 to 11 s each on 16 vCPUs (AMD EPYC), summing to 32 s.", "r²SCAN+U+rVV10 single point with band energies, 2 runs (12 atoms, 16 k-points, spin-polarised, cell with vacuum): 16 s (bands at 43 k-points) and 17 s (bands at 33 k-points) on 16 vCPUs (AMD EPYC).", "HSE06 single point with band energies (12 atoms, 36 k-points, bands at 3 k-points, spin-polarised, cell with vacuum): 53 s on 16 vCPUs (AMD EPYC).", "HSE06 single point with band energies (12 atoms, 4×4×4 k-mesh, bands at 4 k-points, spin-polarised): 35 s on 16 vCPUs (AMD EPYC).", "Together these used 54 vCPU-minutes."]}}